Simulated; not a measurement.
{"formula": "Cu3Au7", "space_group": "C2/m", "property": "Mössbauer parameters", "of": {"nucleus": "197Au"}, "method": {"name": "r²SCAN", "program": "dft", "known_error": "Those of linear gold(I) were 11 to 38% too small, and those of square-planar gold(III) up to 1.9 mm/s off, most of all where the measured one is near zero."}, "notes": ["Spin–orbit coupling is left out, which can move the gradients at and beside Au. In our tests it moved some heavy elements' by next to nothing, and Bi's in Bi₂Se₃ by over half."], "values": {"sites": {"Au1": {"isomer_shift_mm_per_s": null, "quadrupole_splitting_mm_per_s": -0.57, "Vzz_1e21_V_per_m2": -5.14, "asymmetry": 0.56, "Vzz_axis": "along b"}, "Au2": {"isomer_shift_mm_per_s": null, "quadrupole_splitting_mm_per_s": 0.55, "Vzz_1e21_V_per_m2": 5.04, "asymmetry": 0.47, "Vzz_axis": "at 51° to its shortest bond (to Cu)"}, "Au3": {"isomer_shift_mm_per_s": null, "quadrupole_splitting_mm_per_s": -0.63, "Vzz_1e21_V_per_m2": -5.7, "asymmetry": 0.48, "Vzz_axis": "at 55° to its shortest bond (to Cu)"}, "Au4": {"isomer_shift_mm_per_s": null, "quadrupole_splitting_mm_per_s": -0.63, "Vzz_1e21_V_per_m2": -5.89, "asymmetry": 0.27, "Vzz_axis": "at 82° to its shortest bond (to Cu)"}}}, "structure": {"cell": {"a": 14.31, "b": 4.043, "c": 5.6, "beta": 102.3}, "sites": [["Cu", "2a", 0, 0, 0], ["Cu", "4i", 0.1995, 0, 0.6094], ["Au", "2c", 0, 0, 0.5], ["Au", "4i", 0.2033, 0, 0.119], ["Au", "4i", 0.3907, 0, 0.6741], ["Au", "4i", 0.4048, 0, 0.1813]], "relaxed_in": "r²SCAN", "starting_structure": "a calculated one from the Alexandria database"}, "ground_state": {"method": "r²SCAN", "program": "dft", "energy_above_hull_meV_per_atom": 19, "magnetic_order": "none"}, "notes_on_the_results": {"notes": ["The parameters are for atoms at rest. Velocities are for the γ ray of 77.3 keV. The splitting has the sign of eQVzz, for the ground level's tabulated quadrupole moment Q of +547 mb (Stone, IAEA, INDC(NDS)-0833, 2021). A site's number counts its element's sites in the structure's order.", "At Au1 the isomer shift comes out as +0.35 mm/s.", "At Au2 the isomer shift comes out as +0.46 mm/s.", "At Au3 the isomer shift comes out as +0.50 mm/s.", "At Au4 the isomer shift comes out as +0.26 mm/s.", "By Löwdin's projections in the DFT code, Au1's d orbitals hold 9.76 electrons, and dxy + dx²−y² − (dxz + dyz)/2 − dz² is +0.01, with z along the axis of Vzz; Au3's d orbitals hold 9.75 electrons, and dxy + dx²−y² − (dxz + dyz)/2 − dz² is +0.02, with z along the axis of Vzz; Au4's d orbitals hold 9.77 electrons, and dxy + dx²−y² − (dxz + dyz)/2 − dz² is +0.02, with z along the axis of Vzz. These counts move charge from anions to cations, so they compare only between sites with like neighbours, and to about 0.03 electron. A positive imbalance makes Vzz more positive, but uneven p orbitals, which aren't counted, often outweigh it.", "The isomer shift is against a source in Pt, from the density at the nucleus by a straight line that is fitted to the measured shifts of 12 sites. It misses those by nearly a fifth of their range, so the shift isn't given as a value."]}, "run_times": {"this_property": ["r²SCAN single point with electric field gradients (10 atoms, 2,880 k-points): 2.0 min on 16 vCPUs (Intel Xeon).", "r²SCAN single point with electric field gradients on a coarser k-mesh as a check (10 atoms, 1,344 k-points): 2.0 min on 16 vCPUs (Intel Xeon).", "r²SCAN single point (10 atoms, 576 k-points): 23 s on 16 vCPUs (AMD EPYC).", "Together these used 70 vCPU-minutes."]}}